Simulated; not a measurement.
{"formula": "Ti2Mn4Al3", "space_group": "P-3m1", "property": "relaxed structure and formation energy", "method": {"name": "r²SCAN", "program": "dft", "known_error": "On magnetic metals in our tests, it missed measured formation enthalpies by 0.08 eV per atom and volumes by 2% on average. Its competing phases and elements may have used any of our builds. Put on one zero, their energies agreed within 0.13 meV per atom in nine of ten, but about one magnetic run in fifty ended in another state."}, "notes": ["A learned potential took the relaxation's first steps, and DFT finished it. No distortion of lower symmetry was looked for, except any that an order of spins or orbitals brings, so the crystal may be unstable against one.", "The hull is built from a list of measured and predicted phases of these elements, in the same method. Most of those were relaxed by a learned potential and then loosely by DFT, which in a few left the potential's cell as it was.", "In our tests the cohesive energies of 22 transition metals missed by 0.4 eV per atom on average, and a compound carries its elements' errors in proportion.", "The states at the Fermi level are averaged over about 0.1 eV.", "A label such as Mn1 counts that element's sites, in the structure's order.", "The formation energy is relative to ω-Ti (lower in r²SCAN than its usual form), antiferromagnetic δ-Mn (lower in r²SCAN than its usual form) and fcc Al.", "Our list of phases has no other structure of this formula, so none was compared.", "r²SCAN can give a metal moments that are too large, or that the real one lacks, and can choose the wrong order.", "r²SCAN's large moments on Mn made several metals' volumes over 5% too large in our tests."], "values": {"formation_energy_eV_per_atom": -0.313, "energy_above_hull_meV_per_atom": 23, "cohesive_energy_eV_per_atom": 3.99, "band_gap_eV": 0.0, "states_at_fermi_level_per_eV_per_atom": 0.46, "unenhanced_sommerfeld_coefficient_mJ_per_K2_per_mol_of_atoms": 1.07, "density_g_per_cm3": 5.15, "volume_Å3_per_atom": 14.2, "magnetic_order": "antiferromagnetic", "kind_of_order_is_decided_in_this_method": true, "net_moment_μB_per_formula_unit": 0.0, "dimensions_of_bonding": 3, "is_polar": false, "nearest_neighbours_Å": {"Mn–Al": 2.55, "Ti–Mn": 2.61}, "neighbours": {"Ti": "7 Mn (1 at 2.61, 3 at 2.63 and 3 at 2.66 Å) and 7 Al (1 at 2.82, 3 at 3.00 and 3 at 3.03 Å)", "Mn1": "7 Al (3 at 2.59, 1 at 2.68 and 3 at 3.11 Å), 4 Mn (1 at 2.62 and 3 at 3.07 Å) and 3 Ti at 2.66 Å", "Mn2": "4 Al (1 at 2.55 and 3 at 2.63 Å), 4 Ti (1 at 2.61 and 3 at 2.63 Å) and 6 Mn (3 at 3.04 and 3 at 3.07 Å)", "Al1": "8 Mn (6 at 2.63 and 2 at 2.68 Å) and 6 Ti at 3.03 Å", "Al2": "7 Mn (1 at 2.55, 3 at 2.59 and 3 at 3.11 Å), 3 Al at 2.72 Å and 4 Ti (1 at 2.82 and 3 at 3.00 Å)"}, "lowest_mixture_of_other_formulas": [{"formula": "Ti3Mn8Al5", "space_group": "I4/mmm", "share_of_atoms": 0.85, "formation_energy_eV_per_atom": -0.321, "structure_is_from": "our own calculations"}, {"formula": "Ti2MnAl", "space_group": "F-43m", "share_of_atoms": 0.077, "formation_energy_eV_per_atom": -0.368, "structure_is_from": "the Materials Project"}, {"formula": "TiAl2", "space_group": "I4_1/amd", "share_of_atoms": 0.072, "formation_energy_eV_per_atom": -0.471, "structure_is_from": "the Materials Project"}], "energy_above_that_mixture_meV_per_atom": 23}, "structure": {"cell": {"a": 4.299, "c": 7.984}, "sites": [["Ti", "2d", "1/3", "2/3", 0.2175], ["Mn", "2c", 0, 0, 0.3357], ["Mn", "2d", "1/3", "2/3", 0.8904], ["Al", "1a", 0, 0, 0], ["Al", "2d", "1/3", "2/3", 0.5704]], "relaxed_in": "r²SCAN", "before_relaxation": {"source": "a calculated one from the Alexandria database", "space_group": "P-3m1", "cell": {"a": 4.216, "c": 7.7}, "sites": [["Ti", "2d", "1/3", "2/3", 0.2181], ["Mn", "2c", 0, 0, 0.3526], ["Mn", "2d", "1/3", "2/3", 0.8958], ["Al", "1a", 0, 0, 0], ["Al", "2d", "1/3", "2/3", 0.5721]]}}, "notes_on_the_results": {"notes": ["The relaxed crystal is itself among the listed phases, one from Alexandria."]}, "run_times": {"relaxation_and_ground_state": ["The learned potential PET-OMat, first guess at the structure, which DFT may not use (9 atoms): 10 s on 4 vCPUs (AMD EPYC).", "r²SCAN single point, 9 runs (spin-polarised): from 8 s (9 atoms, 81 k-points) to 2.9 min (18 atoms, 225 k-points, light settings) on 4 vCPUs, summing to 8.3 min.", "r²SCAN single point, 2 runs (18 atoms, spin-polarised, light settings): 2.9 min (288 k-points) and 3.0 min (250 k-points) on 16 vCPUs (AMD EPYC).", "r²SCAN relaxation, 4 runs (spin-polarised): from 16 s (9 atoms, 375 k-points, 6 steps) to 49 s (18 atoms, 225 k-points, 8 steps) on 4 vCPUs, summing to 2.6 min.", "r²SCAN single point, 15 runs (9 atoms, light settings): from 8 s (375 k-points) to 22 s (320 k-points, spin-polarised) on 4 vCPUs (AMD EPYC), summing to 3.9 min.", "r²SCAN single point, 3 runs (18 atoms, spin-polarised, light settings): from 6 s (144 k-points) to 10 s (192 k-points) on 16 vCPUs (AMD EPYC), summing to 23 s.", "r²SCAN single point, 13 runs (spin-polarised): from 9 s (18 atoms, 225 k-points, light settings) to 1.7 min (18 atoms, 288 k-points, light settings) on 4 vCPUs, summing to 7.7 min.", "r²SCAN single point, with its SCF unconverged (18 atoms, 288 k-points, spin-polarised, light settings): 5.0 min on 4 vCPUs (Intel Xeon 6975P-C).", "r²SCAN relaxation, 3 runs (9 atoms, 375 k-points, spin-polarised): from 13 s (7 steps) to 45 s (11 steps) on 16 vCPUs (AMD EPYC), summing to 76 s.", "r²SCAN single point with band energies (18 atoms, 450 k-points, bands at 115 k-points, spin-polarised): 31 s on 16 vCPUs (AMD EPYC).", "Together these used 4.0 vCPU-hours."]}}